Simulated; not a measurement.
{"formula": "CsPmIn2Br6", "space_group": "R3", "property": "relaxed structure and formation energy", "method": {"name": "r²SCAN+rVV10", "program": "our DFT code"}, "notes": ["A learned potential took the relaxation's first steps, and DFT finished it. No distortion of lower symmetry was looked for, except any that an order of spins or orbitals brings, so the crystal may be unstable against one.", "The hull is built from a list of measured and predicted phases of these elements, in the same method. Most of those were relaxed by a learned potential and then loosely by DFT, which in a few left the potential's cell as it was.", "The density takes Pm's mass number as 145.", "A label such as In1 counts that element's sites, in the structure's order.", "Our list of phases has no other structure of this formula, so none was compared.", "Pm is calculated as trivalent, with its 4f electrons held in the core, so their moment and levels are left out. Its PAW file is pslibrary's, regenerated with an added f projector that was set by agreement with VASP.", "Holding 4f in the core leaves false steps in formation energy from one lanthanide to the next. The energy above the hull mostly cancels these steps. A frozen 4f shell overstates the lanthanides' contraction. In our r²SCAN tests against measured cells, insulators' volumes were typically 2% too large with Pr or Nd and 1 to 2% too small with Dy to Tm, against 0.5% too large with Y, La or Lu.", "Promethium has no stable isotope, so this crystal is radioactive.", "The gap in r²SCAN+rVV10 is usually too narrow, but the 4f levels that are left out, above all Pr's and Tb's, can really lie inside a wide gap, and make the real one narrower still."], "caution": "Some of these results are doubtful; see the notes after them.", "structure": {"cell": {"a": 8.382, "c": 19.007}, "sites": [["Cs", "3a", 0, 0, 0], ["Pm", "3a", 0, 0, 0.4584], ["In", "3a", 0, 0, 0.2389], ["In", "3a", 0, 0, 0.7643], ["Br", "9b", 0.0559, 0.318, 0.5339], ["Br", "9b", 0.0459, 0.7667, 0.3565]], "relaxed_in": "r²SCAN+rVV10", "before_relaxation": {"source": "a calculated one from the Alexandria database", "space_group": "R3", "cell": {"a": 8.312, "c": 21.849}, "sites": [["Cs", "3a", 0, 0, 0], ["Pm", "3a", 0, 0, 0.4839], ["In", "3a", 0, 0, 0.2875], ["In", "3a", 0, 0, 0.7997], ["Br", "9b", 0.018, 0.3031, 0.5528], ["Br", "9b", 0.0379, 0.7511, 0.3974]]}}, "values": {"formation_energy_eV_per_atom": -1.523, "energy_above_hull_meV_per_atom": 76, "band_gap_eV": 3.3, "gap_is_direct": false, "least_direct_gap_eV": 3.49, "density_g_per_cm3": 4.25, "volume_Å3_per_atom": 38.55, "magnetic_order_without_4f_moments": "none", "dimensions_of_bonding": 3, "is_polar": true, "nearest_neighbours_Å": {"Pm–Br": 2.85, "In–Br": 3.12, "Cs–Br": 3.46}, "neighbours": {"Cs": "6 Br (3 at 3.46 and 3 at 3.68 Å)", "Pm": "6 Br (3 at 2.85 and 3 at 2.91 Å) [PmBr₆ octahedron, angles 81 to 102°]", "In1": "6 Br (3 at 3.12 and 3 at 3.41 Å)", "In2": "6 Br (3 at 3.25 and 3 at 3.31 Å)", "Br1": "1 Pm at 2.85 Å, 2 In at 3.31 and 3.41 Å and 1 Cs at 3.68 Å", "Br2": "1 Pm at 2.91 Å, 2 In at 3.12 and 3.25 Å and 1 Cs at 3.46 Å"}, "lowest_mixture_of_other_formulas": [{"formula": "InBr", "space_group": "Cmcm", "share_of_atoms": 0.4, "formation_energy_eV_per_atom": -0.741, "structure_is_from": "the Materials Project"}, {"formula": "CsPm2Br7", "space_group": "Pnma", "share_of_atoms": 0.333, "formation_energy_eV_per_atom": -2.179, "structure_is_by_analogy": true}, {"formula": "Cs2PmBr5", "space_group": "Pnma", "share_of_atoms": 0.267, "formation_energy_eV_per_atom": -2.163, "structure_is_by_analogy": true}], "energy_above_that_mixture_meV_per_atom": 76}, "notes_on_the_results": {"notes": ["The crystal's relaxation moved far from the starting structure.", "Through its 6 Br, Pm shares a face with 1 In, edges with 3 In, and corners with 3 In. Through its 6 Br, In1 shares a face with 1 Pm, and corners with 3 Pm and 6 In (In–Br–In 111 to 145°). Through its 6 Br, In2 shares edges with 3 Pm, and corners with 6 In (In–Br–In 111 to 145°). That count leaves out Cs.", "The formation energy is relative to bcc Cs, double hcp Pm, fcc In and solid Br₂.", "No moments survive from a start with parallel spins.", "The band gap is indirect, from Γ to a point near k = (0.54, −0.36, 0.86). The least direct gap lies at the zone-boundary point k = (0.5, 0, 0.5). Here k is in the reciprocal axes of the conventional cell."], "on_the_method": {"known_error": "On compounds with a large volume per atom in our tests, it missed measured formation enthalpies by 0.06 eV per atom and volumes by 1.7% on average. Its competing phases and elements may have used any of our builds. Put on one zero, their energies agreed within 0.13 meV per atom in nine of ten, but about one magnetic run in fifty ended in another state."}}, "run_times": {"relaxation_and_ground_state": ["The learned potential PET-OMat, first guess at the structure, which DFT may not use (10 atoms): 9 s on 4 vCPUs (AMD EPYC).", "Our DFT code, r²SCAN+rVV10 single point (10 atoms, 3×3×3 k-mesh, spin-polarised): 9 s on 4 vCPUs (AMD EPYC).", "Our DFT code, r²SCAN+rVV10 relaxation, 2 runs (10 atoms): 5 s (98 k-points, 2 steps) and 9 s (3×3×3 k-mesh, 10 steps) on 16 vCPUs (AMD EPYC).", "Our DFT code, r²SCAN+rVV10 relaxation (10 atoms, 3×3×3 k-mesh, 2 steps): 6 s on 4 vCPUs (AMD EPYC).", "Our DFT code, r²SCAN+rVV10 single point with band energies, 2 runs (10 atoms, 3×3×3 k-mesh): 5 s (bands at 47 k-points) and 6 s (bands at 55 k-points) on 16 vCPUs (AMD EPYC).", "Our DFT code, r²SCAN+rVV10 single point with band energies, 2 runs (10 atoms, 3×3×3 k-mesh): 7 s (bands at 15 k-points) and 12 s (bands at 30 k-points) on 4 vCPUs (AMD EPYC).", "Together these used 9.5 vCPU-minutes."]}}